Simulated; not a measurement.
{"material": "amorphous Si₀.₉Ca₀.₁O₁.₉ on Si", "family": "amorphous insulators on silicon, germanium and other cubic channels", "design": {"channel": "Si", "host": "Si", "guest": "Ca", "share": 0.1, "nitrogen": 0}, "what": "one periodic stack of amorphous Si₀.₉Ca₀.₁O₁.₉ and Si(001), with two interfaces", "formula": "Ca4O98Si127", "method": "A stack is periodic, with two abrupt interfaces on Si(001), and has no native oxide, interlayer, hydrogen or fixed charge. The insulator has just enough extra anions to take the electrons of the faces' cut bonds. The insulator was melted and quenched between the faces by the learned potential PET-MAD, with every mass set to 25 u, under restraints that keep the channel whole, its back bonds free of anions, the anions apart and the film unpolarised. Then r²SCAN relaxed it for up to about eight steps at one k-point, with the channel's inner planes held, and lined up the two sides by the potentials at their atoms. The insulator's edges are medians over 6 cells of the glass alone, which PET-MAD quenched and r²SCAN relaxed. They are from PBE0 with 1/ε∞ of exact exchange, in one snapshot of PET-MAD's zero-point and 300 K vibrations. The channel's edges are HSE06's at r²SCAN's lattice, with the valence edge raised as spin–orbit coupling raises r²SCAN's. The code is our DFT code, but for the channel's lattice and spin–orbit shift and the glass's ε∞, which are VASP's.", "check_against_measurements": {"summary": "This method failed its check, against internal photoemission from one group on 12 channels and photoemission from seven groups on silicon. Between channels, a change in the insulator's conduction edge over the channel's valence edge was 0.68 eV off (root mean square), where 0.5 was allowed and predicting no change gives 0.70. A change of insulator was 0.69 eV off for electrons, against 0.64, and 0.87 for holes, against 0.92. Without silica, both were about twice as far off as predicting no change. Against internal photoemission, the conduction edges of insulators other than silica lay 0.5 eV too low on silicon, on average, and 0.5 eV too high on germanium. Barriers for holes were 0.7 eV too high on average, and Al₂O₃'s and HfO₂'s on silicon 0.9 to 2.3 eV too high. Nine of the alloy channels weren't compared, SiGe among them. The channel's gap, which the barrier for electrons subtracts, is unchecked, as are the density, the permittivity and the bonds.", "properties": {}}, "caveats": ["The potential feels no long-range field, and it sets where the ions near the interface end up, and so the interface's dipole. Melting eight pairs again in r²SCAN moved their mean barriers by up to 0.7 eV, and the standard errors leave that out.", "A stack has a gap if r²SCAN gives it over 0.3 eV at its one k-point. The others are averaged in, and the mean is unsound if they are the majority.", "By our own rule, a cell is partly crystallised if its cations' strongest Bragg peak is over half a perfect crystal's. Glassy ones have 0.15 to 0.4 of it, and some lie between.", "The hybrid's gaps of these glasses can miss those of real films by about 2 eV either way. Silica's is 9.9 eV against a measured 8.9 (Afanas'ev and Stesmans, 2000)."], "against_photoemission": "This very pair wasn't compared. In the check's SiO₂ on Si, the insulator's conduction edge over the channel's valence edge is 0.11 eV below the median of 3 series of measurements (whose values span 0.2 eV), and the barrier for holes is 1.13 eV above the median of 5 series of measurements (whose values span 0.5 eV). This design may miss by another amount.", "this_stack": {"electron_barrier_ev": 2.634, "hole_barrier_ev": 4.908, "r2scan_gap_at_one_k_point_ev": 0.592}, "mean_of_all_stacks": {"electron_barrier_ev": 2.688, "hole_barrier_ev": 4.856, "percent_with_a_gap": 70.0}, "partly_crystallised": false, "strongest_bragg_peak_of_the_cations": 0.153, "mean_atom_of_the_channel_faces": {"bonds_to_insulator_anions": 1.938, "bonds_to_insulator_cations": 0.0, "bonds_along_the_face": 0.0, "share_with_under_four_bonds": 0.062}, "largest_force_left_ev_angstrom": 0.035, "quench_ps": 13.8, "structure_from_learned_potential": {"lattice_angstrom": [[10.88, 0.0, 0.0], [0.0, 10.88, 0.0], [0.0, 0.0, 32.133]], "sites_fractional": [["Si", 0.0424, 0.0222, 0.4283], ["Si", 0.2534, 0.2308, 0.432], ["Si", 0.0258, 0.5184, 0.4064], ["Si", 0.2217, 0.7279, 0.4219], ["Si", 0.5366, 0.008, 0.4234], ["Si", 0.7326, 0.2239, 0.4193], ["Si", 0.5395, 0.5144, 0.4182], ["Si", 0.7305, 0.7343, 0.4188], ["Si", 0.1418, 0.3596, 0.3821], ["Si", 0.3845, 0.1213, 0.3855], ["Si", 0.1329, 0.8823, 0.381], ["Si", 0.3796, 0.6244, 0.3836], ["Si", 0.6328, 0.3686, 0.3765], ["Si", 0.8891, 0.119, 0.3838], ["Si", 0.6287, 0.8732, 0.3764], ["Si", 0.8722, 0.6301, 0.3769], ["Si", 0.0012, 0.2491, 0.3396], ["Si", 0.2582, 0.0038, 0.3392], ["Si", 0.0055, 0.7582, 0.3384], ["Si", 0.255, 0.501, 0.3397], ["Si", 0.4972, 0.2479, 0.3386], ["Si", 0.7587, 0.0029, 0.3387], ["Si", 0.4963, 0.7492, 0.3381], ["Si", 0.7521, 0.4991, 0.3362], ["Si", 0.125, 0.125, 0.2963], ["Si", 0.375, 0.375, 0.2963], ["Si", 0.125, 0.625, 0.2963], ["Si", 0.375, 0.875, 0.2963], ["Si", 0.625, 0.125, 0.2963], ["Si", 0.875, 0.375, 0.2963], ["Si", 0.625, 0.625, 0.2963], ["Si", 0.875, 0.875, 0.2963], ["Si", 0.0, 0.0, 0.2539], ["Si", 0.25, 0.25, 0.2539], ["Si", 0.0, 0.5, 0.2539], ["Si", 0.25, 0.75, 0.2539], ["Si", 0.5, 0.0, 0.2539], ["Si", 0.75, 0.25, 0.2539], ["Si", 0.5, 0.5, 0.2539], ["Si", 0.75, 0.75, 0.2539], ["Si", 0.125, 0.375, 0.2116], ["Si", 0.375, 0.125, 0.2116], ["Si", 0.125, 0.875, 0.2116], ["Si", 0.375, 0.625, 0.2116], ["Si", 0.625, 0.375, 0.2116], ["Si", 0.875, 0.125, 0.2116], ["Si", 0.625, 0.875, 0.2116], ["Si", 0.875, 0.625, 0.2116], ["Si", 0.0, 0.25, 0.1693], ["Si", 0.25, 0.0, 0.1693], ["Si", 0.0, 0.75, 0.1693], ["Si", 0.25, 0.5, 0.1693], ["Si", 0.5, 0.25, 0.1693], ["Si", 0.75, 0.0, 0.1693], ["Si", 0.5, 0.75, 0.1693], ["Si", 0.75, 0.5, 0.1693], ["Si", 0.125, 0.125, 0.127], ["Si", 0.375, 0.375, 0.127], ["Si", 0.125, 0.625, 0.127], ["Si", 0.375, 0.875, 0.127], ["Si", 0.625, 0.125, 0.127], ["Si", 0.875, 0.375, 0.127], ["Si", 0.625, 0.625, 0.127], ["Si", 0.875, 0.875, 0.127], ["Si", 0.0014, 0.9986, 0.0848], ["Si", 0.2453, 0.2522, 0.0829], ["Si", 0.0025, 0.5011, 0.0851], ["Si", 0.2503, 0.7467, 0.0831], ["Si", 0.4915, 0.0058, 0.0822], ["Si", 0.7435, 0.2544, 0.0846], ["Si", 0.4991, 0.507, 0.083], ["Si", 0.7389, 0.7541, 0.0839], ["Si", 0.1264, 0.3833, 0.0396], ["Si", 0.3622, 0.1281, 0.0372], ["Si", 0.1159, 0.8632, 0.0414], ["Si", 0.3778, 0.6311, 0.0371], ["Si", 0.6157, 0.3762, 0.0403], ["Si", 0.873, 0.127, 0.0456], ["Si", 0.6091, 0.8766, 0.0388], ["Si", 0.8685, 0.6225, 0.0462], ["Si", 0.9761, 0.2694, 0.0035], ["Si", 0.2433, 0.9756, 0.9978], ["Si", 0.9565, 0.7659, 0.0009], ["Si", 0.2693, 0.492, 0.9946], ["Si", 0.4709, 0.277, 0.9956], ["Si", 0.7616, 0.9868, 0.0053], ["Si", 0.4635, 0.786, 0.9887], ["Si", 0.7734, 0.4774, 0.0032], ["Si", 0.788, 0.822, 0.5085], ["O", 0.3195, 0.2903, 0.4743], ["O", 0.2439, 0.5448, 0.8367], ["O", 0.6208, 0.4331, 0.6092], ["O", 0.4907, 0.3842, 0.7361], ["O", 0.9121, 0.0211, 0.9208], ["O", 0.7809, 0.4275, 0.7689], ["O", 0.4187, 0.3954, 0.8578], ["Si", 0.8117, 0.7143, 0.6866], ["O", 0.5943, 0.8199, 0.8624], ["Si", 0.508, 0.7302, 0.8909], ["O", 0.0976, 0.1199, 0.8885], ["O", 0.0894, 0.9245, 0.633], ["O", 0.8698, 0.3676, 0.9899], ["O", 0.9235, 0.5498, 0.5812], ["Si", 0.2251, 0.1655, 0.8668], ["O", 0.2656, 0.6537, 0.6517], ["O", 0.6442, 0.13, 0.7598], ["O", 0.9046, 0.3575, 0.6288], ["O", 0.7895, 0.6411, 0.8057], ["O", 0.8108, 0.648, 0.8876], ["O", 0.62, 0.5968, 0.747], ["Si", 0.8339, 0.2994, 0.6684], ["Si", 0.9829, 0.9279, 0.6675], ["O", 0.3524, 0.1425, 0.887], ["Si", 0.5837, 0.8859, 0.6882], ["O", 0.3291, 0.8493, 0.6162], ["O", 0.5009, 0.9351, 0.4658], ["O", 0.1877, 0.3189, 0.8649], ["O", 0.5048, 0.4338, 0.4592], ["Si", 0.8735, 0.6013, 0.9309], ["O", 0.2501, 0.7526, 0.4707], ["Si", 0.3018, 0.8357, 0.5673], ["O", 0.3508, 0.8835, 0.9801], ["O", 0.6375, 0.4091, 0.8363], ["O", 0.4695, 0.4103, 0.5385], ["O", 0.0041, 0.0693, 0.5746], ["O", 0.8756, 0.4406, 0.5127], ["O", 0.8479, 0.6265, 0.7252], ["O", 0.776, 0.3006, 0.4598], ["Si", 0.8355, 0.5604, 0.5408], ["O", 0.2861, 0.8237, 0.7062], ["O", 0.8666, 0.0014, 0.65], ["O", 0.7585, 0.558, 0.96], ["O", 0.4654, 0.5877, 0.8122], ["O", 0.7558, 0.0755, 0.5847], ["O", 0.1242, 0.4071, 0.6034], ["O", 0.2279, 0.5618, 0.9541], ["Si", 0.5253, 0.4982, 0.8475], ["O", 0.6347, 0.1178, 0.4344], ["Si", 0.771, 0.3765, 0.8158], ["Si", 0.0053, 0.1382, 0.7285], ["O", 0.5075, 0.7601, 0.94], ["O", 0.775, 0.8136, 0.4581], ["O", 0.534, 0.5308, 0.6743], ["Si", 0.7719, 0.1088, 0.7873], ["O", 0.7522, 0.9798, 0.8132], ["O", 0.0168, 0.658, 0.844], ["Ca", 0.9646, 0.3223, 0.8943], ["O", 0.7366, 0.4067, 0.6818], ["O", 0.3029, 0.5221, 0.4927], ["Si", 0.2756, 0.7077, 0.7386], ["Si", 0.342, 0.7809, 0.6605], ["O", 0.855, 0.9399, 0.5272], ["O", 0.3884, 0.132, 0.7597], ["O", 0.6406, 0.6193, 0.4312], ["Si", 0.51, 0.8463, 0.5068], ["Si", 0.8828, 0.6079, 0.8446], ["O", 0.4897, 0.7875, 0.6683], ["O", 0.5257, 0.947, 0.7304], ["O", 0.4678, 0.7062, 0.4946], ["O", 0.9978, 0.9331, 0.4621], ["O", 0.2816, 0.3345, 0.7908], ["Si", 0.2571, 0.1907, 0.777], ["Si", 0.2807, 0.3989, 0.8362], ["Si", 0.1631, 0.5756, 0.6779], ["Si", 0.804, 0.3088, 0.5091], ["O", 0.3981, 0.096, 0.6657], ["O", 0.1376, 0.1864, 0.7461], ["Ca", 0.5369, 0.2235, 0.8904], ["O", 0.165, 0.2084, 0.6555], ["O", 0.7097, 0.815, 0.7003], ["Si", 0.7593, 0.5755, 0.7615], ["Si", 0.9939, 0.4718, 0.6162], ["O", 0.8999, 0.1041, 0.7628], ["Si", 0.7741, 0.0881, 0.9186], ["O", 0.8757, 0.1857, 0.522], ["O", 0.3866, 0.6133, 0.7307], ["O", 0.6858, 0.5494, 0.5454], ["O", 0.5369, 0.233, 0.9552], ["O", 0.1433, 0.1328, 0.4414], ["O", 0.7125, 0.0454, 0.9622], ["Si", 0.6082, 0.4268, 0.5586], ["Si", 0.7411, 0.059, 0.6344], ["O", 0.7833, 0.229, 0.8176], ["Si", 0.5047, 0.5239, 0.7252], ["O", 0.1477, 0.0007, 0.9578], ["O", 0.6242, 0.9849, 0.6521], ["O", 0.0304, 0.5636, 0.6544], ["O", 0.7305, 0.1959, 0.6554], ["Si", 0.338, 0.659, 0.8249], ["O", 0.6469, 0.8352, 0.5249], ["O", 0.9769, 0.5026, 0.9204], ["O", 0.0324, 0.007, 0.7065], ["O", 0.2919, 0.6939, 0.5508], ["O", 0.8566, 0.6952, 0.5215], ["O", 0.2462, 0.0793, 0.5955], ["Si", 0.1233, 0.9958, 0.5901], ["Ca", 0.1321, 0.6385, 0.9016], ["Si", 0.3256, 0.6656, 0.503], ["O", 0.3654, 0.38, 0.9843], ["O", 0.5193, 0.0024, 0.8149], ["O", 0.6825, 0.3121, 0.5383], ["O", 0.1158, 0.6197, 0.4254], ["O", 0.1693, 0.8951, 0.5564], ["O", 0.4136, 0.8981, 0.5408], ["O", 0.9612, 0.7114, 0.9526], ["Si", 0.5139, 0.0508, 0.7664], ["O", 0.7515, 0.6276, 0.6491], ["Si", 0.045, 0.0786, 0.9335], ["O", 0.7851, 0.2284, 0.907], ["Si", 0.2089, 0.3451, 0.6398], ["O", 0.9345, 0.2432, 0.7002], ["Si", 0.6341, 0.9532, 0.8442], ["Si", 0.2969, 0.1491, 0.6366], ["Si", 0.8717, 0.0662, 0.5522], ["O", 0.2166, 0.1176, 0.8186], ["O", 0.2826, 0.7428, 0.788], ["O", 0.876, 0.4475, 0.8427], ["Si", 0.3989, 0.4078, 0.4933], ["O", 0.3675, 0.7327, 0.8685], ["O", 0.023, 0.2093, 0.9582], ["O", 0.6666, 0.0369, 0.8847], ["O", 0.9357, 0.7888, 0.6749], ["Ca", 0.5181, 0.2554, 0.6852], ["O", 0.8638, 0.8815, 0.9947], ["O", 0.5535, 0.5878, 0.8861], ["O", 0.3432, 0.295, 0.6234], ["O", 0.151, 0.6347, 0.7242], ["Si", 0.663, 0.5062, 0.6519], ["O", 0.2176, 0.4366, 0.6792]]}, "structure_after_r2scan": {"lattice_angstrom": [[10.88, 0.0, 0.0], [0.0, 10.88, 0.0], [0.0, 0.0, 32.133]], "sites_fractional": [["Si", 0.0396, 0.0272, 0.4306], ["Si", 0.2522, 0.2334, 0.4318], ["Si", 0.0315, 0.5239, 0.4055], ["Si", 0.221, 0.7295, 0.4234], ["Si", 0.5365, 0.011, 0.4243], ["Si", 0.7291, 0.2277, 0.4195], ["Si", 0.5398, 0.521, 0.4194], ["Si", 0.7339, 0.7357, 0.4186], ["Si", 0.1419, 0.3605, 0.3822], ["Si", 0.383, 0.1214, 0.3864], ["Si", 0.1302, 0.8856, 0.3834], ["Si", 0.3788, 0.6275, 0.3847], ["Si", 0.6293, 0.3724, 0.3773], ["Si", 0.8877, 0.1229, 0.3855], ["Si", 0.6295, 0.8758, 0.3775], ["Si", 0.8729, 0.6297, 0.3765], ["Si", 0.0004, 0.2491, 0.3396], ["Si", 0.2567, 0.0023, 0.3398], ["Si", 0.0076, 0.7597, 0.3385], ["Si", 0.2558, 0.5031, 0.3398], ["Si", 0.4965, 0.248, 0.339], ["Si", 0.7596, 0.0049, 0.3391], ["Si", 0.4975, 0.7507, 0.3385], ["Si", 0.7516, 0.4986, 0.3362], ["Si", 0.125, 0.125, 0.2963], ["Si", 0.375, 0.375, 0.2963], ["Si", 0.125, 0.625, 0.2963], ["Si", 0.375, 0.875, 0.2963], ["Si", 0.625, 0.125, 0.2963], ["Si", 0.875, 0.375, 0.2963], ["Si", 0.625, 0.625, 0.2963], ["Si", 0.875, 0.875, 0.2963], ["Si", 0.0, 0.0, 0.2539], ["Si", 0.25, 0.25, 0.2539], ["Si", 0.0, 0.5, 0.2539], ["Si", 0.25, 0.75, 0.2539], ["Si", 0.5, 0.0, 0.2539], ["Si", 0.75, 0.25, 0.2539], ["Si", 0.5, 0.5, 0.2539], ["Si", 0.75, 0.75, 0.2539], ["Si", 0.125, 0.375, 0.2116], ["Si", 0.375, 0.125, 0.2116], ["Si", 0.125, 0.875, 0.2116], ["Si", 0.375, 0.625, 0.2116], ["Si", 0.625, 0.375, 0.2116], ["Si", 0.875, 0.125, 0.2116], ["Si", 0.625, 0.875, 0.2116], ["Si", 0.875, 0.625, 0.2116], ["Si", 0.0, 0.25, 0.1693], ["Si", 0.25, 0.0, 0.1693], ["Si", 0.0, 0.75, 0.1693], ["Si", 0.25, 0.5, 0.1693], ["Si", 0.5, 0.25, 0.1693], ["Si", 0.75, 0.0, 0.1693], ["Si", 0.5, 0.75, 0.1693], ["Si", 0.75, 0.5, 0.1693], ["Si", 0.125, 0.125, 0.127], ["Si", 0.375, 0.375, 0.127], ["Si", 0.125, 0.625, 0.127], ["Si", 0.375, 0.875, 0.127], ["Si", 0.625, 0.125, 0.127], ["Si", 0.875, 0.375, 0.127], ["Si", 0.625, 0.625, 0.127], ["Si", 0.875, 0.875, 0.127], ["Si", 0.0017, 0.9973, 0.0855], ["Si", 0.2459, 0.251, 0.0836], ["Si", 0.003, 0.5, 0.0857], ["Si", 0.2511, 0.7459, 0.0839], ["Si", 0.4913, 0.0044, 0.0828], ["Si", 0.7442, 0.254, 0.0852], ["Si", 0.5, 0.506, 0.0837], ["Si", 0.7396, 0.7531, 0.0846], ["Si", 0.1264, 0.3813, 0.0407], ["Si", 0.3607, 0.1246, 0.0383], ["Si", 0.1146, 0.8598, 0.0428], ["Si", 0.3772, 0.6286, 0.0385], ["Si", 0.6153, 0.3744, 0.0413], ["Si", 0.8722, 0.1242, 0.0466], ["Si", 0.6084, 0.8737, 0.0398], ["Si", 0.8678, 0.6202, 0.0473], ["Si", 0.9754, 0.2674, 0.0058], ["Si", 0.2422, 0.9723, 0.0004], ["Si", 0.9557, 0.7629, 0.0025], ["Si", 0.2701, 0.4881, 0.9969], ["Si", 0.4703, 0.2727, 0.9985], ["Si", 0.7616, 0.9834, 0.0072], ["Si", 0.4617, 0.7827, 0.9916], ["Si", 0.7728, 0.4755, 0.0049], ["Si", 0.7959, 0.8167, 0.5078], ["O", 0.3186, 0.2961, 0.4739], ["O", 0.2466, 0.5404, 0.8375], ["O", 0.6187, 0.4321, 0.6098], ["O", 0.4873, 0.3846, 0.736], ["O", 0.9112, 0.0199, 0.9225], ["O", 0.7846, 0.4259, 0.7694], ["O", 0.4216, 0.3905, 0.8578], ["Si", 0.8116, 0.7143, 0.6866], ["O", 0.5946, 0.8149, 0.8652], ["Si", 0.5077, 0.7245, 0.8936], ["O", 0.098, 0.119, 0.8912], ["O", 0.0869, 0.9268, 0.6319], ["O", 0.8695, 0.3657, 0.9921], ["O", 0.9231, 0.5505, 0.5827], ["Si", 0.2253, 0.1624, 0.869], ["O", 0.2621, 0.6614, 0.6533], ["O", 0.6422, 0.1291, 0.764], ["O", 0.9093, 0.3593, 0.6316], ["O", 0.7931, 0.6381, 0.8065], ["O", 0.8131, 0.6444, 0.8885], ["O", 0.6208, 0.5938, 0.7487], ["Si", 0.8329, 0.299, 0.6694], ["Si", 0.9812, 0.9285, 0.6666], ["O", 0.3527, 0.1375, 0.889], ["Si", 0.5844, 0.8878, 0.6881], ["O", 0.3278, 0.8571, 0.6178], ["O", 0.503, 0.9388, 0.4676], ["O", 0.191, 0.316, 0.8668], ["O", 0.5055, 0.4435, 0.4612], ["Si", 0.8738, 0.5976, 0.9322], ["O", 0.2512, 0.7576, 0.4722], ["Si", 0.308, 0.8424, 0.5682], ["O", 0.3499, 0.8808, 0.9823], ["O", 0.6409, 0.4091, 0.8364], ["O", 0.4696, 0.4087, 0.5392], ["O", 0.0044, 0.0756, 0.5748], ["O", 0.8803, 0.4304, 0.516], ["O", 0.8471, 0.6278, 0.7257], ["O", 0.7705, 0.3061, 0.4604], ["Si", 0.8384, 0.5546, 0.5409], ["O", 0.2891, 0.8279, 0.7084], ["O", 0.8636, 0.0021, 0.6507], ["O", 0.7587, 0.5546, 0.9612], ["O", 0.4674, 0.5866, 0.8137], ["O", 0.7569, 0.0742, 0.5841], ["O", 0.1273, 0.4129, 0.6059], ["O", 0.2293, 0.5582, 0.9561], ["Si", 0.5272, 0.4953, 0.8483], ["O", 0.6325, 0.122, 0.4365], ["Si", 0.774, 0.3747, 0.8163], ["Si", 0.0015, 0.1337, 0.7296], ["O", 0.5057, 0.7534, 0.9426], ["O", 0.7856, 0.8138, 0.4576], ["O", 0.5348, 0.5324, 0.6751], ["Si", 0.7719, 0.105, 0.7898], ["O", 0.7521, 0.9773, 0.8162], ["O", 0.0204, 0.6529, 0.8458], ["Ca", 0.9621, 0.3166, 0.8961], ["O", 0.7345, 0.406, 0.6825], ["O", 0.3021, 0.5259, 0.4958], ["Si", 0.2778, 0.7106, 0.7403], ["Si", 0.3408, 0.7873, 0.6617], ["O", 0.8628, 0.9243, 0.5332], ["O", 0.3854, 0.125, 0.7627], ["O", 0.6421, 0.6242, 0.4335], ["Si", 0.5157, 0.8473, 0.5073], ["Si", 0.8859, 0.6041, 0.8456], ["O", 0.4887, 0.7897, 0.669], ["O", 0.5296, 0.9481, 0.7308], ["O", 0.4685, 0.7083, 0.4964], ["O", 0.9947, 0.9527, 0.4684], ["O", 0.279, 0.3285, 0.792], ["Si", 0.2536, 0.1843, 0.779], ["Si", 0.2823, 0.3945, 0.8371], ["Si", 0.1611, 0.5823, 0.6797], ["Si", 0.802, 0.3032, 0.5092], ["O", 0.394, 0.0991, 0.6691], ["O", 0.1326, 0.18, 0.7488], ["Ca", 0.5358, 0.2202, 0.894], ["O", 0.1643, 0.2169, 0.6593], ["O", 0.7092, 0.8147, 0.7001], ["Si", 0.7612, 0.5738, 0.7622], ["Si", 0.9951, 0.475, 0.6178], ["O", 0.8976, 0.0953, 0.7641], ["Si", 0.7719, 0.0842, 0.9204], ["O", 0.8684, 0.1747, 0.5194], ["O", 0.3886, 0.6161, 0.7323], ["O", 0.6889, 0.5456, 0.5463], ["O", 0.5377, 0.2275, 0.9582], ["O", 0.1413, 0.139, 0.4432], ["O", 0.7113, 0.0408, 0.9638], ["Si", 0.6082, 0.4245, 0.5586], ["Si", 0.7403, 0.0599, 0.6335], ["O", 0.7896, 0.2274, 0.819], ["Si", 0.5048, 0.5248, 0.7259], ["O", 0.1464, 0.9989, 0.9604], ["O", 0.6231, 0.9869, 0.6519], ["O", 0.0286, 0.5671, 0.6564], ["O", 0.7305, 0.197, 0.6545], ["Si", 0.3394, 0.6561, 0.8265], ["O", 0.654, 0.8318, 0.5238], ["O", 0.9765, 0.4979, 0.9216], ["O", 0.0308, 0.0056, 0.7061], ["O", 0.2939, 0.7008, 0.5524], ["O", 0.8605, 0.6863, 0.52], ["O", 0.2424, 0.0895, 0.5984], ["Si", 0.1242, 0.0021, 0.5898], ["Ca", 0.1324, 0.6338, 0.9043], ["Si", 0.326, 0.67, 0.5044], ["O", 0.3661, 0.3762, 0.9865], ["O", 0.5183, 0.992, 0.8158], ["O", 0.6838, 0.3084, 0.5403], ["O", 0.1148, 0.6211, 0.4298], ["O", 0.1782, 0.9063, 0.5563], ["O", 0.426, 0.8997, 0.5439], ["O", 0.9614, 0.7071, 0.9541], ["Si", 0.5133, 0.0473, 0.7681], ["O", 0.7518, 0.6264, 0.6496], ["Si", 0.044, 0.0767, 0.9359], ["O", 0.7809, 0.2248, 0.9087], ["Si", 0.21, 0.3522, 0.6429], ["O", 0.928, 0.2404, 0.7027], ["Si", 0.6324, 0.948, 0.8463], ["Si", 0.2935, 0.1543, 0.64], ["Si", 0.8734, 0.0605, 0.5514], ["O", 0.2134, 0.1136, 0.821], ["O", 0.2842, 0.742, 0.7901], ["O", 0.8784, 0.4446, 0.8438], ["Si", 0.3977, 0.4118, 0.4936], ["O", 0.3679, 0.7277, 0.8706], ["O", 0.0216, 0.2077, 0.9603], ["O", 0.6633, 0.0329, 0.8866], ["O", 0.9354, 0.7895, 0.675], ["Ca", 0.5142, 0.2647, 0.6824], ["O", 0.864, 0.8788, 0.9958], ["O", 0.553, 0.5819, 0.888], ["O", 0.3449, 0.3, 0.628], ["O", 0.1514, 0.6405, 0.7261], ["Si", 0.6625, 0.5058, 0.652], ["O", 0.2177, 0.4445, 0.6819]]}, "definitions": "The barrier for holes is the channel's valence edge less the insulator's, and that for electrons is the insulator's conduction edge less the channel's. By our own rule, the glass's valence edge passes over one filled level for every 20 anions, which in oxides usually puts it 0.2 to 0.7 eV under the highest, and with nitrogen can put it further. Its conduction edge passes over up to as many empty levels that are spread over fewer than ten atoms.", "run_times": ["r²SCAN and HSE06 on the channel's crystal in our DFT code (8 atoms): 26 s on 16 vCPUs (Intel Xeon).", "melt, quench and vibrations of the glass with PET-MAD, 6 runs (116 atoms): 1,632 to 4,626 s each on 4 vCPUs (AMD EPYC, Intel Xeon).", "r²SCAN relaxation of the glass in our DFT code, 6 runs (116 atoms): 121 to 606 s each on 16 vCPUs (AMD EPYC, Intel Xeon).", "levels of the glass in our DFT code, once with HSE06 and twice with dielectric-dependent PBE0, 6 runs (116 atoms): 192 to 542 s each on 16 vCPUs (AMD EPYC, Intel Xeon).", "melt and quench of the insulator on the channel with PET-MAD, 10 runs (229 atoms): 772 to 1,442 s each on 16 vCPUs (AMD EPYC, Intel Xeon).", "r²SCAN relaxation of the stack in our DFT code, 10 runs (229 atoms): 102 to 323 s each on 16 vCPUs (AMD EPYC, Intel Xeon)."]}